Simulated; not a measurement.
{"formula": "K4La3AcSe8", "space_group": "R-3m", "property": "electric field gradients and quadrupole couplings", "method": {"name": "r²SCAN+rVV10", "program": "dft", "known_error": "In our tests on 74 crystals, 83 quadrupole couplings of various elements lay typically 10% from the measured ones, and within 25% four times in five, though small ones can be far off."}, "notes": ["The gradients are for atoms at rest. Vzz is the tensor's principal value of largest size. A coupling is the size of eQVzz/h, for the isotope's tabulated quadrupole moment Q (Stone, IAEA, INDC(NDS)-0833, 2021). A site's number counts its element's sites in the structure's order.", "We haven't compared a gradient at Ac with measurement, so the known error doesn't cover it.", "The values leave out spin–orbit coupling.", "The remaining notes are on the crystal's structure and ground state.", "The gap in r²SCAN+rVV10 is typically 20 to 30% too narrow, by our tests.", "With spin–orbit coupling a gap in r²SCAN+rVV10 is usually too narrow, so it needn't be nearer the real one than the gap without."], "structure": {"cell": {"a": 8.9, "c": 22.639}, "sites": [["K", "3a", 0, 0, 0], ["K", "9e", 0.5, 0, 0], ["La", "9d", 0.5, 0, 0.5], ["Ac", "3b", 0, 0, 0.5], ["Se", "6c", 0, 0, 0.2382], ["Se", "18h", 0.1634, 0.8366, 0.0939]], "relaxed_in": "r²SCAN+rVV10", "starting_structure": "a calculated one from the Alexandria database"}, "values": {"sites": {"K1": {"Vzz_1e21_V_per_m2": -0.91, "asymmetry": 0.0, "isotope": "39K", "quadrupole_coupling_size_MHz": 1.33, "highest_NQR_line_MHz": 0.664}, "K2": {"Vzz_1e21_V_per_m2": -0.75, "asymmetry": 0.25, "isotope": "39K", "quadrupole_coupling_size_MHz": 1.1, "highest_NQR_line_MHz": 0.554}, "La": {"Vzz_1e21_V_per_m2": 3.87, "asymmetry": 0.25, "Vzz_axis": "at 61° to its shortest bond (to Se)", "isotope": "139La", "quadrupole_coupling_size_MHz": 19.3, "highest_NQR_line_MHz": 4.1}, "Ac": {"Vzz_1e21_V_per_m2": 10.7, "asymmetry": 0.0}, "Se1": {"Vzz_1e21_V_per_m2": 0.0}, "Se2": {"Vzz_1e21_V_per_m2": -1.51, "asymmetry": 0.24}}}, "ground_state": {"method": "r²SCAN+rVV10", "program": "dft", "energy_above_hull_meV_per_atom": 3, "magnetic_order": "none"}, "notes_on_the_results": {"notes": ["At Se1, Vzz is under 0.005 in size, and is counted as zero."]}, "run_times": {"this_property": ["r²SCAN+rVV10 single point with electric field gradients (16 atoms, 108 k-points): 22 s on 16 vCPUs (Intel Xeon)."]}}